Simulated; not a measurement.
{"formula": "Ni2MnGa", "space_group": "I4/mmm", "property": "orbital make-up of the electronic states", "method": {"name": "r²SCAN, with Löwdin's projections of the states", "program": "our DFT code", "known_error": "In our tests on 61 crystals, our DFT code and VASP agreed within 0.05 eV on a centre and 1 point on a share nine times in ten, but another choice of orbitals often changes a share by 10 to 60% of itself, and typically moves a centre by 0.1 eV, or by 0.3 for an early metal's d and 0.7 for a metal's p."}, "notes": ["Our DFT code projects the states on free atoms' orbitals, made orthogonal by Löwdin's method, and our own script averages over energy, so counts and shares are approximate.", "A shell's centre is the mean energy of the middle 80% of its filled states, over all its element's atoms, and its marks are the means around their 10% and 90% points. Its count includes its share of the bonds, so a formally empty shell has one too.", "Energies are from the Fermi level, and states are counted down to −12 eV, or −17 for Ga 4s and Ga 4p. A shell may have gaps between its marks, so its centre is a mean and needn't be a level. Weight in a distant band can pull a mark far out, and the centre too.", "Densities of states are of both spins, and are converged to about 5%, except beside narrow peaks and in dips. Those at the Fermi level are averaged over about 0.1 eV, so beside a steep edge they take in its tail.", "The rest of the states lies in shells that aren't named, such as most elements' outer s, or in no orbital, as between the atoms. Most metals' empty p shells aren't projected on, so their neighbours' counts and shares take in part of that weight.", "The remaining notes are on the crystal's structure and ground state.", "r²SCAN can give a metal moments that are too large, or that the real one lacks, and can choose the wrong order."], "structure": {"cell": {"a": 3.88, "c": 6.371}, "sites": [["Ni", "4d", 0, 0.5, 0.25], ["Mn", "2a", 0, 0, 0], ["Ga", "2b", 0, 0, 0.5]], "relaxed_in": "r²SCAN", "starting_structure": "a calculated one from the Materials Project"}, "values": {"filled_shells": {"Ni 3d": {"electrons_per_atom": 8.9, "centre_eV": -2.43, "lower_mark_eV": -4.1, "upper_mark_eV": -1.3}, "Mn 3d": {"electrons_per_atom": 5.6, "centre_eV": -2.97, "lower_mark_eV": -4.8, "upper_mark_eV": -1.2}, "Ga 4s": {"electrons_per_atom": 1.3, "centre_eV": -7.8, "lower_mark_eV": -9.7, "upper_mark_eV": -3.2}, "Ga 4p": {"electrons_per_atom": 2.8, "centre_eV": -4.08, "lower_mark_eV": -6.8, "upper_mark_eV": -1.1}}, "states_at_the_fermi_level_per_eV_per_atom": 0.35, "mean_states_per_eV_per_atom_in_ranges_from_the_fermi_level": {"−1.5 to 0 eV": 0.63, "−0.3 to 0 eV": 0.34, "0 to 0.3 eV": 0.46, "0 to 1.5 eV": 0.46}, "shares_at_the_fermi_level_percent": {"Ni 3d": 46, "Ga 4p": 21, "Mn 3d": 19, "Ga 4s": 3, "the rest": 11}, "states_at_the_fermi_level_per_eV_per_atom_of_its_element": {"Ni 3d": 0.33, "Mn 3d": 0.27, "Ga 4s": 0.044, "Ga 4p": 0.29}}, "ground_state": {"method": "r²SCAN", "program": "our DFT code", "energy_above_hull_meV_per_atom": 0, "magnetic_order": "ferromagnetic"}, "notes_on_the_results": {"notes": ["Within 1.5 eV of the Fermi level the density of states, per eV and atom and averaged over about 0.1 eV, is highest (2.04) at the lower end of that range. Within 1.5 eV of the Fermi level it is lowest (0.34) at −0.10 eV."]}, "run_times": {"this_property": ["Our DFT code, r²SCAN single point with density of states (4 atoms, 11×11×11 k-mesh, 21×21×21 k-mesh for the density of states, spin-polarised): 11 s on 16 vCPUs (AMD EPYC)."]}}